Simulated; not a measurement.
{"formula": "Gd2Bi2O7", "space_group": "Fd-3m", "property": "magnetic moments under pressure", "method": {"name": "r²SCAN, from cells of slightly less and more volume with the shape and atoms relaxed, at 0 K", "program": "dft", "known_error": "In our tests of r²SCAN on three strongly magnetic metals, the net moment's fall with pressure was within 12% of the measured one in two of them, but three times too small in YFe₂, and in 29 crystals whose d ln m/d ln V was 1 or more, another meta-GGA found no magnetic order in half, and typically differed by a factor of two in the rest."}, "notes": ["The values leave out spin–orbit coupling.", "The remaining notes are on the crystal's structure and ground state.", "Without a U, r²SCAN can turn an insulating oxide or halide with moments into a metal.", "r²SCAN can choose the wrong magnetic order in a metal."], "caution": "Some of these results are doubtful; see the notes after them.", "values": {"log_moment_slope_with_log_volume": null, "hydrostatic_bulk_modulus_GPa": 142}, "structure": {"origin_choice": 2, "cell": {"a": 10.904}, "sites": [["Gd", "16c", 0, 0, 0], ["Bi", "16d", 0.5, 0.5, 0.5], ["O", "8a", 0.125, 0.125, 0.125], ["O", "48f", 0.4009, 0.125, 0.125]], "relaxed_in": "r²SCAN", "starting_structure": "a guess, made by putting other elements into another crystal's structure, and relaxing or resizing it with learned potentials"}, "ground_state": {"method": "r²SCAN", "program": "dft", "energy_above_hull_meV_per_atom": 117, "magnetic_order": "ferromagnetic", "kind_of_order_is_decided_in_this_method": false}, "notes_on_the_results": {"notes": ["With 2% less and more volume (steps of 0.02 in ln V), and the shape and atoms relaxed, in the same magnetic order, the pressure changes by +2.96 and −2.72 GPa, which is a bulk modulus of 142 GPa.", "The integral of the spin density's size, which is 1.41 μB per atom, changes by −1.47% when squeezed and by +0.39% when stretched. Those make no single slope, as where the spin state changes. The squeezed side alone gives a d ln m/d ln V of 0.73 and the stretched side 0.20, and neither counts as a result.", "A small strain leads to a lower energy, so the structure may be unstable, and these results are for it with its symmetry kept.", "The remaining notes are on the crystal's structure and ground state.", "The magnetic order is undecided, since the lowest states are too close to rank with confidence."]}, "run_times": {"this_property": ["r²SCAN relaxation in a fixed cell, 3 runs (22 atoms, 7×7×7 k-mesh, spin-polarised): from 36 s (4 steps) to 1.9 min (14 steps) on 16 vCPUs (AMD EPYC), summing to 3.5 min."]}}